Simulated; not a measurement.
{"series": "Capture at the levels of Ga_Si–In_Si in silicon", "what_changes": "the charge", "about": "These values are gathered from the members' own records, and the series may have further members that aren't given here. A pair of members is compared in the methods that have both. The methods disagree on it if two put it in opposite orders, each by more than any stated margin, and it's otherwise too close to tell if one is within that margin. Signs are counted likewise. A percentage is null where the mean size is within the margin. Agreement between methods doesn't show that they're right.", "quantities": [{"quantity": "the level above the valence band, in eV", "methods_and_checks": ["DFT, in supercells of 120 to 224 sites, with the screened hybrid HSE06, r²SCAN with 1/ε∞ of exact exchange (DD-r²SCAN), the middle-range hybrid HISS and plain r²SCAN. Each has its own band edges and its own curves, along the line between the two charges' minima. A small v is a vacancy. HSE06's levels passed their lab check, missing 55 measured ones, mostly in Si, Ge and GaN, by 0.13 eV on average (10% of the gap), while HISS's and r²SCAN's failed it. HSE06's differences within a host missed by 0.14 eV, nearly their own mean size, its only three in oxides were about 0.4 eV too shallow, and no gate oxide or silicon nitride was checked."], "members": [{"member": "(0/-1)", "note": "Its own record has further notes.", "HSE06": 0.66, "DD-r²SCAN": 0.58, "HISS": 0.8, "r²SCAN": 0.41}, {"member": "(-1/-2)", "note": "Its own record has further notes. It's outside the gap in r²SCAN.", "HSE06": 1.1, "DD-r²SCAN": 1.08, "HISS": 1.3, "r²SCAN": 0.87}], "agreement": {"margin": 0.03, "all methods": {"on_each_member's_sign": {"agree": 2, "disagree": 0}, "on_each_pair's_order": {"disagree": 0}}, "DD-r²SCAN against HSE06": {"on_each_member's_sign": {"agree": 2, "disagree": 0}, "on_each_pair's_order": {"disagree": 0}, "mean_difference": -0.05, "mean_absolute_difference_as_percent_of_the_mean_size": 5.7, "mean_absolute_difference_in_changes_between_members_as_percent_of_their_mean_size": 13.6}, "HISS against HSE06": {"on_each_member's_sign": {"agree": 2, "disagree": 0}, "on_each_pair's_order": {"disagree": 0}, "mean_difference": 0.17, "mean_absolute_difference_as_percent_of_the_mean_size": 19.3, "mean_absolute_difference_in_changes_between_members_as_percent_of_their_mean_size": 13.6}, "r²SCAN against HSE06": {"on_each_member's_sign": {"agree": 2, "disagree": 0}, "on_each_pair's_order": {"disagree": 0}, "mean_difference": -0.24, "mean_absolute_difference_as_percent_of_the_mean_size": 27.3, "mean_absolute_difference_in_changes_between_members_as_percent_of_their_mean_size": 4.5}}}, {"quantity": "the mean of the two charges' relaxation energies, in eV", "methods_and_checks": ["DFT, in supercells of 120 to 224 sites, with the screened hybrid HSE06, r²SCAN with 1/ε∞ of exact exchange (DD-r²SCAN), the middle-range hybrid HISS and plain r²SCAN. Each has its own band edges and its own curves, along the line between the two charges' minima. A small v is a vacancy. These missed their lab check: 20 in HSE06, mostly in GaN, were too large by 0.17 eV on average (53% of their mean), as an offset and not a factor, though changes within a host were good to 28%."], "members": [{"member": "(0/-1)", "note": "Its own record has further notes.", "HSE06": 0.22, "DD-r²SCAN": 0.2, "HISS": 0.27, "r²SCAN": 0.15}, {"member": "(-1/-2)", "note": "Its own record has further notes.", "HSE06": 0.18, "DD-r²SCAN": 0.17, "HISS": 0.2, "r²SCAN": 0.15}], "agreement": {"margin": 0.03, "all methods": {"on_each_member's_sign": {"agree": 2, "disagree": 0}, "on_each_pair's_order": {"agree": 0, "disagree": 0}}, "DD-r²SCAN against HSE06": {"on_each_member's_sign": {"agree": 2, "disagree": 0}, "on_each_pair's_order": {"agree": 0, "disagree": 0}, "mean_difference": -0.015, "mean_absolute_difference_as_percent_of_the_mean_size": 7.5, "mean_absolute_difference_in_changes_between_members_as_percent_of_their_mean_size": 25.0}, "HISS against HSE06": {"on_each_member's_sign": {"agree": 2, "disagree": 0}, "on_each_pair's_order": {"disagree": 0}, "mean_difference": 0.035, "mean_absolute_difference_as_percent_of_the_mean_size": 17.5, "mean_absolute_difference_in_changes_between_members_as_percent_of_their_mean_size": 75.0}, "r²SCAN against HSE06": {"on_each_member's_sign": {"agree": 2, "disagree": 0}, "on_each_pair's_order": {"agree": 0, "disagree": 0}, "mean_difference": -0.05, "mean_absolute_difference_as_percent_of_the_mean_size": 25.0, "mean_absolute_difference_in_changes_between_members_as_percent_of_their_mean_size": 100.0}}}, {"quantity": "the classical barrier to capturing an electron, in eV, where the level is in the gap and the curves give one under 2.5", "methods_and_checks": ["DFT, in supercells of 120 to 224 sites, with the screened hybrid HSE06, r²SCAN with 1/ε∞ of exact exchange (DD-r²SCAN), the middle-range hybrid HISS and plain r²SCAN. Each has its own band edges and its own curves, along the line between the two charges' minima. A small v is a vacancy. These missed their lab check: half of 16 in HSE06 were 0.12 to 2.3 eV where the measured activation energy is under 0.09, so a high one doesn't show that the real capture is slow."], "members": [{"member": "(0/-1)", "note": "Its own record has further notes. HSE06's, DD-r²SCAN's, HISS's and r²SCAN's rest on an extended curve.", "HSE06": 0.05, "HISS": 0.08, "r²SCAN": 0.04}, {"member": "(-1/-2)", "note": "Its own record has further notes.", "HSE06": 0.03, "DD-r²SCAN": 0.02, "HISS": 0.01}]}]}